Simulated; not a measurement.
{"formula": "Fe3Sn", "space_group": "Pm-3m", "property": "magnetocrystalline anisotropy and orbital moments", "method": {"name": "r²SCAN with spin–orbit coupling, by second variation with a local stand-in for r²SCAN's exchange–correlation kernel in the spins' response", "program": "dft", "known_error": "We haven't tested its orbital moments against measurements."}, "notes": ["Orbital moments are means over a site's atoms, within atomic spheres, in second variation, and positive where parallel to the atom's spin.", "The finest k-mesh has 686 points, with 44 empty bands and a smearing of 0.1 eV.", "The remaining notes are on the crystal's structure and ground state.", "A real form can lie above another if it is made at high pressure or temperature. DFT can also misrank two forms, as r²SCAN puts rutile above anatase, and hcp Co above bcc.", "r²SCAN puts the magnetic metals Cr, Fe and Co too low in energy beside many of their compounds, so one that has been made can seem unstable, most of all where that element is among its competing phases. r²SCAN puts grey tin, the reference for Sn, about 0.1 eV per atom too far below white tin, the metal (against the real difference in Mehl et al., arXiv:2010.07168). So a metal's formation energy can be about 0.1 eV too high for each Sn atom, as our fit to measured intermetallics also finds, with a wide scatter. That changes its energy above the hull only where elemental Sn is a competing phase.", "r²SCAN can give a metal moments that are too large, or that the real one lacks, and can choose the wrong order."], "values": {"anisotropy_constant_MJ_per_m3": null, "spin_magnetisation_T": 1.65, "orbital_moments_μB": {"spins along a": {"Fe": 0.057}}}, "measured": ["Measured on Fe3Sn (P63/mmc): saturation magnetisation 1.48 T (300 K)."], "structure": {"cell": {"a": 3.825}, "sites": [["Fe", "3c", 0, 0.5, 0.5], ["Sn", "1a", 0, 0, 0]], "relaxed_in": "r²SCAN", "starting_structure": "a calculated one from the Alexandria database"}, "ground_state": {"method": "r²SCAN", "program": "dft", "energy_above_hull_meV_per_atom": 92, "magnetic_order": "ferromagnetic"}, "notes_on_the_results": {"notes": ["Spin–orbit coupling is added to the collinear state by second variation. In r²SCAN the spin moments within atomic spheres are Fe 2.81, Sn −0.12 μB.", "The crystal and its order are cubic, so to second order in the coupling no direction is favoured. The fourth-order constant that is left isn't calculated. In a metal it is usually some hundredths of a MJ/m³, but can be much more where an atom has a large orbital moment.", "The remaining notes are on the crystal's structure and ground state.", "Another structure of this formula, a measured one (COD 1538363) in space group P6_3/mmc, lies 28 meV per atom below the crystal."]}, "run_times": {"this_property": ["r²SCAN single point with force-theorem magnetic anisotropy (4 atoms, 686 k-points, spin-polarised): 30 s on 4 vCPUs (Intel Xeon)."]}}